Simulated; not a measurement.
{"reaction": "[Hf(OH)₄(H₂O)₂] + HCO₃⁻ + H⁺ ⇌ [Hf(CO₃)(OH)₂(H₂O)₃] + H₂O", "what": "Exchange of hydroxide, oxide or water for HCO₃⁻, and a proton, to give Hf(IV) with 1 × carbonate, at a net charge of 0", "ligand": {"name": "carbonate", "as_a_neutral_molecule": "H₂CO₃", "SMILES_without_its_movable_protons,_and_with_its_donors_numbered": "[O-:1]C([O-:2])=[O:3]"}, "about": "An equilibrium in water at 25 °C and infinite dilution, of the sort that decides what wet etches, cleans and polishes dissolve and keep in solution. A complex here has one central atom, and is given in its lowest form found, with whatever number of bound waters that has. Ions and ligands are crossed to fill series, so many of these species would really precipitate, polymerise or react further, or form too slowly to be seen, and none of that is considered.", "series": ["Exchange of hydroxide, oxide or water for HCO₃⁻, and a proton, to give M(IV) with 1 × carbonate, at a net charge of 0", "Exchange of hydroxide, oxide or water for L, with a charge of −1, and a proton, to give Hf(IV) with 1 × L, at a net charge of 0", "Exchange of hydroxide, oxide or water for HCO₃⁻, and a proton, to give Hf(IV) with n × carbonate, at a net charge of 0", "Exchange of hydroxide, oxide or water for HCO₃⁻, and a proton, to give Hf(IV) with 1 × carbonate, at a net charge of q"], "method": {"solvent": "There are two models of the water, both inside a continuum. The fuller one gives each solute 12 explicit outer waters, beyond any that are bound to its centre. The other has no outer waters. The continuum has no hydrogen bonds, and hydrates small or highly charged ions too weakly, so without outer waters a reaction that neutralises charge is often too favourable by many powers of ten.", "structures": "The learned potential OrbMol-v2, with a cheap continuum and corrections from DFT, searched the number of bound waters, the donors, the protons' places, the shape and the conformation. The lowest forms were then relaxed in B3LYP-D4 by PySCF, in C-PCM water with SMD's radii, with def2-SVP on H to F, def2-TZVP on heavier atoms (less the main groups' f functions), and diffuse functions on N, chalcogens and halogens. They were ranked by their free energy in ωB97M-V, the main method, less 8 kJ/mol for each bound water, which is our estimate of its gain from outer waters. The lowest was given outer waters, as were any close second and any likely form with one or two more bound waters, which may last only among outer ones. The lowest of those was then taken, by that method and the potential's vibrations, or by DFT's own where those were in doubt. It's used in every method. The model with no outer waters uses the form from which that cluster was begun, which needn't be its own lowest. Except under its clusters, a species is described below as it is with no outer waters.", "outer_waters": "The learned potential searched about 250 arrangements of the outer waters on that form, and B3LYP-D4 relaxed the whole of the likeliest cluster in which the solute keeps its protons and ligands. Its vibrations are from one-sided differences of DFT's forces, less the potential's estimate of their anharmonic error. A solute X has the chemical potential of X(H₂O)₁₂, less that of (H₂O)₁₂ at a twelfth of the liquid's concentration. One minimum so stands for the liquid's many arrangements. Bound waters may come off as it relaxes, which leaves more than 12 outer ones, and those further ones are subtracted at water's own chemical potential. The solute's conformation isn't searched again among the waters, so it may keep an inner hydrogen bond that they would really open. A free ligand, or an ion with only water's ligands, usually has the mean of two or three independent searches. Any CCSD(T) value with outer waters is ωB97M-V's, plus what CCSD(T) changes in the reaction without them, in which each proton is for this counted as H₃O⁺ less H₂O. There is none if a species has another form among the waters.", "free_energies": "All methods share the terms for nuclear motion: a rigid rotor with B3LYP-D4's unscaled harmonic vibrations, from differences of its forces, with Grimme's free-rotor entropy for modes under about 100 cm⁻¹. Small imaginary wavenumbers, which waters' nearly free turns often give, count as real. The terms include the spin's multiplicity and the symmetry number, which for a complex and its clusters is that of its donors on the nearest ideal polyhedron, halved if it's chiral and its ligand isn't. A linear complex has the whole molecule's, if that is larger. Other forms, conformers and orbital degeneracy aren't counted. Solutes are at 1 mol/L, and water is the pure liquid.", "stand_ins": "So it searched again, with a closed-shell element standing in for the centre, for the outer waters of [Hf(OH)₄(H₂O)₂], and for the outer waters of [Hf(CO₃)(OH)₂(H₂O)₃]. DFT relaxed both results with the real element, and the second was taken if it was clearly lower or a new form.", "energies": "Final energies are single points by PySCF, in the def2-TZVPD basis with density fitting, in SMD's continuum of water at 25 °C, with SMD18's radii for Br and I and at least 2 Å for each metal. Elements past Kr have def2's scalar-relativistic core potentials, and there is no other relativity, no spin–orbit coupling and no counterpoise correction. The second continuum is C-PCM, with 1.2 times the van der Waals radii (1.32 Å for H, and at least 2.4 Å for metals) and no surface tensions. The values in a vacuum are on the same structures. There most ions with two or more negative charges don't bind their last electrons, which only the basis holds in. CCSD(T) is a composite estimate of its basis limit in a vacuum, with ωB97M-V's solvation energy added: Hartree–Fock in quadruple zeta, MP2's correlation extrapolated from triple and quadruple zeta (both by PySCF), and Psi4's DLPNO-CCSD(T) less its local MP2 in triple zeta, with its normal cut-offs, but for a tight one on pairs and looser ones on triples. The bases are jun-cc-pV(n+d)Z for H, B to F and Al to Cl, cc-pwCVnZ for the d block, and aug-cc-pwCVnZ less its highest diffuse shell for the heavier p block, with core potentials from Cu on. The d block's outer cores and the heavier p block's d shells are correlated, and other cores are frozen. On 14 small reactions of ours, the local approximation was 0.014 eV (0.6% of their mean size) from canonical CCSD(T) on average, and at most 0.04 eV (3%), and bound every complex a little too weakly.", "water": "With outer waters, a water molecule's chemical potential is the step from (H₂O)₁₂ to (H₂O)₁₃, by the means of about 16 searches of each. Without them, it's that of one molecule in the continuum, at 55.34 mol/L.", "protons": "With outer waters, the proton's chemical potential is calculated, as the step from (H₂O)₁₂ to H⁺(H₂O)₁₂. Without them it isn't calculated: its hydration free energy is −1112.5 kJ/mol, which Tissandier and colleagues derived from measurements (as given by Kelly, Cramer and Truhlar, J. Phys. Chem. B 111, 408).", "properties": "Charges, spins and Wiberg's bond orders are of ωB97M-V's orbitals in SMD, in intrinsic atomic orbitals that are built on the free atoms' Hartree–Fock orbitals. The frontier levels are that calculation's too, where the lowest empty one is often a diffuse state, and the dipole is about the centre of mass.", "tests": "Of 464 species that were searched again with twice the starts, 13 came out over 14 kJ/mol lower with outer waters, which is 2.5 powers of ten in a constant, and 13 as much higher. The largest fall was 25 kJ/mol. Of 925 searches of outer waters on ions that had several, 1 ended over 25 kJ/mol above their middle one, or the lower of two. Such a stray is left out, but wouldn't be noticed in a complex with a ligand, which nearly always has only one. In 189 reactions with no outer waters, ωB97M-V/def2-QZVPPD was 2.9 kJ/mol from the main method on average (4.2% of their free energies' mean size). In 189 reactions with no outer waters, ωB97M-V by Psi4 was 0.9 kJ/mol from the main method on average (1.3% of their free energies' mean size).", "runs": "The runs below include those on rival forms, whose warnings needn't apply to the forms that are used."}, "results": [{"model": "with 12 outer waters", "equation": "[Hf(OH)₄(H₂O)₂] + HCO₃⁻ + H⁺ ⇌ [Hf(CO₃)(OH)₂(H₂O)₃] + H₂O", "known_error": "We found too few measured constants of this sort to check it. As a rough guide, this is the check of our binding constants. Against 553 binding constants that were measured, or follow from measured constants, ωB97M-V's values with 12 outer waters were 2.5 powers of ten off on average (50% of their mean size), with a mean error of +1.8.", "scatter": "Independent searches of one solute's outer waters scatter by about 6 kJ/mol, which here is a standard deviation of about 1.3 in the value.", "log₁₀ K of exchange": {"ωB97M-V": 10.6, "PBE0-D3(BJ)": 9.2, "r²SCAN-D4": 9.1, "CCSD(T)": 12.0}, "agreement": "The 4 methods agree in sign, and span 2.9, or 27% of ωB97M-V's value. They share the structures and the model of the water, whose errors aren't in that spread."}, {"model": "with no outer waters", "equation": "[Hf(OH)₄(H₂O)₂] + HCO₃⁻ + H⁺ ⇌ [Hf(CO₃)(OH)₂(H₂O)₃] + H₂O", "known_error": "We found too few measured constants of this sort to check it. As a rough guide, this is the check of our binding constants. Against 553 binding constants that were measured, or follow from measured constants, ωB97M-V's values with no outer waters were 9.3 powers of ten off on average (185% of their mean size), with a mean error of +9.3.", "log₁₀ K of exchange": {"ωB97M-V": 9.5, "PBE0-D3(BJ)": 11.3, "r²SCAN-D4": 11.0, "LC-ωPBE-D3(BJ)": 11.6, "CCSD(T)": 12.5}, "agreement": "The 5 methods agree in sign, and span 3.0, or 32% of ωB97M-V's value. They share the structures and the model of the water, whose errors aren't in that spread.", "in_another_continuum": {"ωB97M-V in C-PCM": 10.4}}], "free_energy's_parts_kJ_per_mol": {"ωB97M-V energy in a vacuum": -1408.9, "ωB97M-V SMD solvation": 166.9, "the protons' cited hydration": 1112.5, "B3LYP-D4 nuclear motion, with spin and symmetry": 75.3, "total with no outer waters": -54.2, "ωB97M-V change to the model with outer waters": -6.4, "total with 12 outer waters": -60.6}, "species": [{"species": "[Hf(OH)₄(H₂O)₂]", "spin": "singlet", "coordination_number": 6, "shape": "distorted octahedral", "opposite_each_other": ["H₂O and OH", "H₂O and OH", "OH and OH"], "bonds_to_the_centre": [{"donor": "OH", "B3LYP-D4_lengths_Å": [2.021, 2.024, 2.038, 2.04], "ωB97M-V_bond_orders": [0.82, 0.81, 0.76, 0.76]}, {"donor": "H₂O", "B3LYP-D4_lengths_Å": [2.356, 2.368], "ωB97M-V_bond_orders": [0.29, 0.28]}], "ωB97M-V_charges_e": {"Hf": 1.69, "H₂O, on average": 0.17, "OH, on average": -0.51}, "most_positive_proton": {"on": "O", "ωB97M-V_charge_e": 0.435, "B3LYP-D4_bond_length_Å": 0.971}, "ωB97M-V_levels_eV": {"highest filled": -10.552, "lowest empty": 0.599}, "ωB97M-V_dipole_D": 15.72, "ωB97M-V_SMD_solvation_energy_kJ_per_mol": -217.2, "CCSD_T1_diagnostic": 0.015, "B3LYP-D4_zero_point_energy_kJ_per_mol": 253.5, "symmetry_number": 2, "searched": {"relaxations by the learned potential": 264, "constitutions ranked by DFT": 9, "forms that DFT began to relax": 6}, "other_forms": [{"form": "[Hf(OH)₄(H₂O)]", "spin": "singlet", "shape": "trigonal bipyramidal", "donors": {"OH": 4, "H₂O": 1}, "free_energy_above_it_with_no_outer_waters_kJ_per_mol": {"ωB97M-V": 10.7, "PBE0-D3(BJ)": 4.7, "r²SCAN-D4": 11.2, "LC-ωPBE-D3(BJ)": 7.1}}], "its_clusters_with_outer_waters": [{"hydrogen_bonds_given_to_the_outer_waters": 7, "hydrogen_bonds_taken_from_them": 5, "ωB97M-V_charge_on_them_e": 0.03, "B3LYP-D4_bonds_to_the_centre_Å": {"OH": [1.998, 2.036, 2.067, 2.097], "H₂O": [2.283, 2.369]}, "ωB97M-V_chemical_potential_less_that_with_no_outer_waters_kJ_per_mol": -18.2}, {"hydrogen_bonds_given_to_the_outer_waters": 8, "hydrogen_bonds_taken_from_them": 5, "ωB97M-V_charge_on_them_e": 0.0, "B3LYP-D4_bonds_to_the_centre_Å": {"OH": [2.013, 2.021, 2.071, 2.114], "H₂O": [2.293, 2.334]}, "ωB97M-V_chemical_potential_less_that_with_no_outer_waters_kJ_per_mol": -17.4}, {"hydrogen_bonds_given_to_the_outer_waters": 6, "hydrogen_bonds_taken_from_them": 4, "ωB97M-V_charge_on_them_e": 0.13, "B3LYP-D4_bonds_to_the_centre_Å": {"OH": [2.0, 2.057, 2.061, 2.087], "H₂O": [2.28, 2.326]}, "ωB97M-V_chemical_potential_less_that_with_no_outer_waters_kJ_per_mol": -18.5}]}, {"species": "HCO₃⁻", "spin": "singlet", "the_ligands'_movable_protons_are_on": {"O": 1}, "most_positive_proton": {"on": "O", "ωB97M-V_charge_e": 0.414, "B3LYP-D4_bond_length_Å": 0.972}, "ωB97M-V_most_negative_donor's_charge_e": -0.8, "ωB97M-V_levels_eV": {"highest filled": -9.707, "lowest empty": 1.004}, "ωB97M-V_dipole_D": 4.53, "ωB97M-V_SMD_solvation_energy_kJ_per_mol": -300.4, "CCSD_T1_diagnostic": 0.0161, "B3LYP-D4_zero_point_energy_kJ_per_mol": 67.7, "symmetry_number": 1, "searched": {"relaxations by the learned potential": 132, "constitutions ranked by DFT": 1, "forms that DFT began to relax": 1}, "its_clusters_with_outer_waters": [{"hydrogen_bonds_given_to_the_outer_waters": 1, "hydrogen_bonds_taken_from_them": 5, "ωB97M-V_charge_on_them_e": -0.24, "ωB97M-V_chemical_potential_less_that_with_no_outer_waters_kJ_per_mol": 4.0}, {"hydrogen_bonds_given_to_the_outer_waters": 1, "hydrogen_bonds_taken_from_them": 6, "ωB97M-V_charge_on_them_e": -0.27, "ωB97M-V_chemical_potential_less_that_with_no_outer_waters_kJ_per_mol": -8.4}, {"hydrogen_bonds_given_to_the_outer_waters": 1, "hydrogen_bonds_taken_from_them": 5, "ωB97M-V_charge_on_them_e": -0.25, "ωB97M-V_chemical_potential_less_that_with_no_outer_waters_kJ_per_mol": -4.6}]}, {"species": "[Hf(CO₃)(OH)₂(H₂O)₃]", "spin": "singlet", "coordination_number": 7, "shape": "pentagonal bipyramidal", "opposite_each_other": ["H₂O and H₂O", "H₂O and O of CO₃", "OH and OH"], "bonds_to_the_centre": [{"donor": "O of CO₃", "B3LYP-D4_lengths_Å": [2.168, 2.173], "ωB97M-V_bond_orders": [0.49, 0.48]}, {"donor": "OH", "B3LYP-D4_lengths_Å": [2.01, 2.012], "ωB97M-V_bond_orders": [0.82, 0.81]}, {"donor": "H₂O", "B3LYP-D4_lengths_Å": [2.277, 2.302, 2.342], "ωB97M-V_bond_orders": [0.35, 0.34, 0.31]}], "ωB97M-V_charges_e": {"Hf": 1.72, "CO₃": -1.35, "H₂O, on average": 0.2, "OH, on average": -0.48}, "most_positive_proton": {"on": "O", "ωB97M-V_charge_e": 0.442, "B3LYP-D4_bond_length_Å": 0.972}, "ωB97M-V_levels_eV": {"highest filled": -10.246, "lowest empty": 0.534}, "ωB97M-V_dipole_D": 25.97, "ωB97M-V_SMD_solvation_energy_kJ_per_mol": -319.9, "CCSD_T1_diagnostic": 0.0159, "B3LYP-D4_zero_point_energy_kJ_per_mol": 298.7, "symmetry_number": 2, "searched": {"relaxations by the learned potential": 176, "constitutions ranked by DFT": 24, "forms that DFT began to relax": 9}, "other_forms": [{"form": "[Hf(HCO₃)(OH)₃(H₂O)₂]", "spin": "singlet", "shape": "octahedral", "donors": {"O of HCO₃": 1, "OH": 3, "H₂O": 2}, "the_ligands'_movable_protons_are_on": {"O": 1}, "free_energy_above_it_with_no_outer_waters_kJ_per_mol": {"ωB97M-V": -0.9, "PBE0-D3(BJ)": -7.0, "r²SCAN-D4": -2.1, "LC-ωPBE-D3(BJ)": -3.9}}, {"form": "[Hf(CO₃)(OH)₂(H₂O)₂]", "spin": "singlet", "shape": "trigonal prismatic", "donors": {"O of CO₃": 2, "OH": 2, "H₂O": 2}, "free_energy_above_it_with_no_outer_waters_kJ_per_mol": {"ωB97M-V": 12.6, "PBE0-D3(BJ)": 4.4, "r²SCAN-D4": 12.1, "LC-ωPBE-D3(BJ)": 7.5}}], "B3LYP-D4_harmonic_wavenumbers_cm⁻¹": "55 68 83 94 118 124 140 144 159 172 178 189 194 218 220 236 271 297 303 318 320 327 354 367 379 399 514 565 584 586 593 686 774 823 1062 1272 1545 1567 1576 1634 3742 3746 3749 3821 3822 3825 3861 3864", "B3LYP-D4_atoms_Å": "Hf 0.000 0.000 0.000; O 2.798 -2.660 0.125; C 1.899 -1.813 0.085; O 0.848 -1.796 0.881; O 1.864 -0.801 -0.764; O 0.690 1.354 -1.695; O -1.309 -0.905 -1.228; O 0.712 1.270 1.389; O -1.574 1.721 -0.213; O -1.518 -0.573 1.634; H 0.356 2.267 -1.703; H 1.648 1.400 -1.851; H -2.252 -0.818 -1.413; H 0.330 1.986 1.910; H -2.464 1.459 -0.502; H -1.698 2.296 0.561; H -1.561 0.021 2.402; H -2.435 -0.707 1.342", "forms_compared_with_outer_waters": {"about": "Each is from its own search, and as DFT left it. Their free energies are by ωB97M-V and the learned potential's vibrations, and are unsure by about 10 kJ/mol. ", "forms": [{"form": "[Hf(CO₃)(OH)₂(H₂O)₃]", "spin": "singlet", "shape": "pentagonal bipyramidal", "donors": {"O of CO₃": 2, "H₂O": 3, "OH": 2}, "free_energy_kJ_per_mol": 0}, {"form": "[Hf(HCO₃)(OH)₃(H₂O)₂]", "spin": "singlet", "shape": "octahedral", "donors": {"O of HCO₃": 1, "OH": 3, "H₂O": 2}, "the_ligands'_movable_protons_are_on": {"O": 1}, "free_energy_kJ_per_mol": 18}]}, "its_clusters_with_outer_waters": [{"hydrogen_bonds_given_to_the_outer_waters": 5, "hydrogen_bonds_taken_from_them": 7, "ωB97M-V_charge_on_them_e": 0.02, "B3LYP-D4_bonds_to_the_centre_Å": {"O of CO₃": [2.189, 2.198], "OH": [2.06, 2.095], "H₂O": [2.182, 2.235, 2.277]}, "ωB97M-V_chemical_potential_less_that_with_no_outer_waters_kJ_per_mol": -29.4}], "the_first_cluster's_B3LYP-D4_atoms_Å": "Hf 0.000 0.000 0.000; O 2.478 -2.998 0.029; C 1.714 -2.023 0.040; O 0.820 -1.793 0.972; O 1.685 -1.081 -0.883; O 0.889 1.454 -1.363; O -1.175 -0.967 -1.440; O 0.718 1.149 1.552; O -1.660 1.488 -0.156; O -1.587 -0.730 1.461; H 0.708 2.446 -1.308; H 1.782 1.358 -1.806; H -2.136 -0.867 -1.366; H 0.621 0.846 2.465; H -2.067 1.684 -1.041; H -1.752 2.308 0.399; H -2.466 -0.346 1.314; H -1.692 -1.725 1.472; O 3.213 1.324 -2.646; H 3.195 1.953 -3.383; H 3.159 0.426 -3.062; O 0.622 4.046 -1.186; H -0.310 4.320 -1.361; H 0.729 4.124 -0.211; O 0.707 -1.428 -5.181; H 0.919 -1.070 -6.056; H 0.143 -0.740 -4.750; O -1.928 3.799 1.180; H -2.486 3.830 1.971; H -0.997 3.942 1.483; O -0.722 0.421 -3.704; H -0.892 -0.169 -2.917; H 0.008 0.979 -3.384; O -2.074 4.637 -1.513; H -2.331 3.807 -1.966; H -2.203 4.442 -0.561; O 4.046 -3.533 -2.215; H 3.732 -2.820 -2.809; H 3.520 -3.370 -1.399; O 2.801 -1.261 -3.368; H 2.091 -1.356 -4.046; H 2.335 -1.279 -2.496; O 0.739 3.797 1.564; H 1.312 4.157 2.257; H 0.810 2.797 1.613; O -1.401 -3.402 1.412; H -0.456 -3.158 1.488; H -1.473 -3.619 0.451; O -2.641 2.094 -2.602; H -2.037 1.540 -3.154; H -3.541 1.807 -2.819; O -1.156 -3.679 -1.336; H -1.132 -2.691 -1.450; H -1.871 -3.984 -1.914"}], "run_times": ["a search by a learned potential (OrbMol-v2, with a cheap continuum), with single points by B3LYP-D4 in C-PCM water in PySCF, 3 runs (3 to 18 atoms): 18 to 164 s each on 8 vCPUs (AMD EPYC).", "relaxation of the likeliest forms by B3LYP-D4 in C-PCM water, in PySCF, 2 runs (18 to 21 atoms): 314 to 821 s each on 8 vCPUs (AMD EPYC, Intel Xeon).", "a search by a learned potential (OrbMol-v2, with a cheap continuum), with single points and forces by B3LYP-D4 in C-PCM water in PySCF, 2 runs (21 to 24 atoms): 214 to 571 s each on 8 vCPUs (AMD EPYC, Intel Xeon).", "relaxation of the likeliest forms by B3LYP-D4 in C-PCM water, in PySCF, 2 runs (3 to 5 atoms): 17 to 44 s each on 4 vCPUs (AMD EPYC).", "vibrations by B3LYP-D4 in C-PCM water, in PySCF, 3 runs (3 to 12 atoms): 5 to 464 s each on 4 vCPUs (AMD EPYC, Intel Xeon).", "def2-TZVPD single points in PySCF, in four functionals in SMD water, and in ωB97M-V also in C-PCM and a vacuum, 10 runs (3 to 21 atoms): 11 to 666 s each on 4 vCPUs (AMD EPYC, Intel Xeon).", "vibrations by B3LYP-D4 in C-PCM water, in PySCF, 4 runs (15 to 18 atoms): 181 to 416 s each on 16 vCPUs (AMD EPYC, Intel Xeon).", "a search for forms with more bound waters by a learned potential (OrbMol-v2, with a cheap continuum), with single points by B3LYP-D4 in C-PCM water in PySCF, 2 runs (21 to 24 atoms): 96 to 145 s each on 8 vCPUs (AMD EPYC).", "a search of outer waters by a learned potential (OrbMol-v2, with a cheap continuum), 8 runs (41 to 54 atoms): 575 to 1,211 s each on 32 vCPUs (AMD EPYC, Intel Xeon).", "relaxation with outer waters by B3LYP-D4 in C-PCM water, in PySCF, 13 runs (41 to 54 atoms): 287 to 1,403 s each on 16 vCPUs (AMD EPYC, Intel Xeon).", "a search of outer waters by a learned potential (OrbMol-v2, with a cheap continuum), with a closed-shell stand-in for the centre, 5 runs (51 to 54 atoms): 645 to 1,848 s each on 32 vCPUs (AMD EPYC, Intel Xeon).", "vibrations with outer waters by B3LYP-D4 in C-PCM water, in PySCF, 11 runs (41 to 54 atoms): 1,123 to 2,496 s each on 32 vCPUs (AMD EPYC, Intel Xeon).", "def2-TZVPD single points in PySCF, in three functionals in SMD water, 3 runs (51 atoms): 943 to 1,152 s each on 16 vCPUs (AMD EPYC, Intel Xeon).", "def2-TZVPD single points in PySCF, in three functionals in SMD water, 3 runs (41 atoms): 730 to 974 s each on 8 vCPUs (AMD EPYC, Intel Xeon).", "def2-TZVPD single points in PySCF, in three functionals in SMD water, 2 runs (54 atoms): 720 to 874 s each on 32 vCPUs (AMD EPYC)."]}